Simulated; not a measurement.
{"formula": "VOF2", "space_group": "P1", "property": "Bader charges", "method": {"name": "r²SCAN+U (U = 1 eV on V), with Bader's analysis of the density", "program": "our DFT code", "known_error": "In our tests on over 100 crystals, our DFT code's and VASP's mean charges of an element differed by 0.01 e in the median, and by about 0.3 e at most, in perchlorates, where our DFT code's match a calculation with all the electrons."}, "notes": ["Sites are numbered by element in the order of the structure's list, and are given only where an element's atoms differ by 0.05 e or more.", "A Bader charge is not an oxidation state: in a salt it's usually smaller, and in an alloy it also counts how the atoms share the space.", "Our own script averages the atoms' charges, and gives any maximum of the density on a bond between two like atoms of a non-metal or metalloid to those atoms.", "The remaining notes are on the crystal's structure and ground state.", "In our tests on five chlorides and bromides, the gap in r²SCAN with a U was up to 1.5 eV too narrow. We have tested no fluoride, whose gap may be several eV too narrow.", "r²SCAN+U can choose the wrong magnetic order, or give one to a crystal that really has none."], "caution": "The crystal's structure or ground state is in some doubt; see the notes after the results.", "values": {"mean_charges_e": {"V": 2.3, "O": -0.89, "F": -0.71}, "charges_of_unlike_sites_e": {"V1": 2.2, "V2": 2.31, "V3": 2.29, "V4": 2.3, "V5": 2.43, "V6": 2.28}, "mean_basin_volumes_Å3": {"V": 7.0, "O": 14.9, "F": 13.8}}, "structure": {"cell": {"a": 5.173, "b": 5.287, "c": 12.576, "alpha": 91.87, "beta": 90.51, "gamma": 119.35}, "sites": [["V", "1a", 0, 0, 0], ["V", "1a", 0.0123, 0.0274, 0.5049], ["V", "1a", 0.3142, 0.64, 0.1628], ["V", "1a", 0.3343, 0.6949, 0.6713], ["V", "1a", 0.6712, 0.2943, 0.3378], ["V", "1a", 0.6867, 0.3597, 0.8374], ["O", "1a", 0.1041, 0.3508, 0.0868], ["O", "1a", 0.2215, 0.3089, 0.5821], ["O", "1a", 0.4175, 0.9842, 0.7452], ["O", "1a", 0.5798, 0.0277, 0.2501], ["O", "1a", 0.7932, 0.1897, 0.4406], ["O", "1a", 0.8955, 0.6512, 0.9122], ["F", "1a", 0.0628, 0.5369, 0.2858], ["F", "1a", 0.1272, 0.8649, 0.1166], ["F", "1a", 0.206, 0.8005, 0.5443], ["F", "1a", 0.2759, 0.1557, 0.3824], ["F", "1a", 0.3915, 0.1747, 0.9457], ["F", "1a", 0.4336, 0.4978, 0.7793], ["F", "1a", 0.5544, 0.5045, 0.2256], ["F", "1a", 0.6088, 0.8227, 0.0535], ["F", "1a", 0.719, 0.8264, 0.6116], ["F", "1a", 0.7574, 0.6687, 0.4148], ["F", "1a", 0.8712, 0.1348, 0.8815], ["F", "1a", 0.9219, 0.4688, 0.7115]], "relaxed_in": "r²SCAN+U (U = 1 eV on V)", "starting_structure": "a calculated one from the Materials Project"}, "ground_state": {"method": "r²SCAN+U", "program": "our DFT code", "energy_above_hull_meV_per_atom": 33, "magnetic_order": "antiferromagnetic", "kind_of_order_is_decided_in_this_method": false}, "notes_on_the_results": {"notes": ["The remaining notes are on the crystal's structure and ground state.", "The crystal lies 33 meV per atom above another structure of this formula, one from our own calculations in space group Cc.", "The magnetic order is undecided, since the lowest states are too close to rank with confidence."]}, "run_times": {"this_property": ["Our DFT code, r²SCAN+U single point with Bader charges (48 atoms, 84 k-points, spin-polarised): 2.5 min on 16 vCPUs (AMD EPYC)."]}}